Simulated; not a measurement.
{"film": "amorphous In–Ti oxide (In:Ti = 5:1)", "defect": "one H in an oxygen vacancy", "series": "Single H atoms in oxygen vacancies in amorphous In–Ti oxide (In:Ti = 5:1), from site to site", "method": "Plane-wave PAW DFT in our DFT code, at the one k-point (¼, ¼, ¼) and at the film's own fixed lattice. r²SCAN found the structures, with the middle of a smooth cutoff at 330 eV in the searches and then at 540 eV. HSE06, DD-PBE0 and HISS are single points at those structures, at 510 eV. DD-PBE0 has 1/ε∞ = 0.24 of exact exchange, by the film's calculated ε∞, and HISS is a double range-separated hybrid. An even number of electrons was relaxed without spin, and then tested for a lower magnetic state in r²SCAN, but in the hybrids' single points only at saddles with a narrow gap, and where Ti has about a fifth or more of r²SCAN's highest filled level. \"HSE06, relaxed\" is no single point, but has each structure converged again in HSE06. At each charge DFT relaxed starting structures about the site, and for a full shell that stayed there a learned potential proposed more. The lowest form at the site was taken, which needn't be the lowest in the cell. Where hops were searched, it then settled, step by step, into any lower minimum that it reaches with its electrons kept, either over less than 0.2 eV or, if that minimum is no hop away, by a way no higher than its lowest hop. Values are for the settled form unless they say otherwise. No search was made for single electrons on one or two Ti ions, which r²SCAN may not hold. Only forms with the H on metal were searched, and a hydroxyl beside trapped electrons may lie lower, as one did by 1.1 eV in r²SCAN in a cell of amorphous SnO₂. Further electrons count as the defect's if a metal within 4.2 Å of the H has a good share of them, so their trap may be a new bond beside it. Some starts at −1 moved metals, an O or the H by 1 to 3 Å to make room for one, and how fast such a form arises is unknown. The learned potential followed up only the first round of those starts, and only where that gave a new or lower form. A formation energy has the Fermi level at the conduction edge, counts O from ½O₂ and H from ½H₂ at rest, and has Kumagai and Oba's correction for a charge's images. A level (q/q′) is the Fermi level at which those charges tie. Levels are counted from the same method's conduction edge in the perfect cell, with its atoms at rest, so a negative one is in the gap and a positive one in the band. That edge is at Γ, from a 2×2×2 mesh. Electrons that spread over more than a quarter of the atoms are the band's, and give no value. Atoms' shares and charges, lengths and harmonic wavenumbers are r²SCAN's. A free energy adds the ideal gas and three modes for each atom that comes or goes, and no other change in the film's vibrations or edges. To see whether the glass itself had relaxed, each full shell's form was undone, with any missing O put back in the best of up to 25 holes. A form one hop away wasn't, and may include such a gain. It's the end of one of the lowest few hops, and others may end lower. A metal counts as bonded to O and to H within 2.65 and 2.45 Å for In and 2.55 and 2.3 Å for Ti. A bond to O is broken or made if it passes that by 0.15 Å on both sides. Coordinates are in Å from the O, the vacant site, the H or the middle of two H.", "film's_making": "The film is modelled by 6 cubic and periodic cells of 155 atoms, with no surface and no hydrogen of their own. They're fully oxidised (In at +3, Ti at +4), so no cation dopes them, and they have no carriers. A learned potential cooled each from a melt, at 30 K/ps from 1,900 to 700 K, at no pressure. Its cations began mixed at random, and cells so small can't show whether they would separate. 1 more of this film's cells was dropped for beginning to crystallise. r²SCAN relaxed the cells to zero pressure, though a cube keeps a shear stress, mostly of 1 to 2 GPa, and aged them: it put a vacancy (neutral, and +2) or a proton at each O, or a hydride beside each metal atom, relaxed, undid that and relaxed again, and kept forms that were over 0.04 eV lower with no O–O or metal–metal bond. A wider search can still find lower ones. A sputtered or ALD film isn't made so, and its structure may differ.", "known_errors": "A random sample of defects was repeated, across some tens of amorphous oxides of In or Sn with various other cations. At the same structures, 34 r²SCAN levels differed in VASP by 0.03 eV, and 70 formation energies by 0.05 (root mean squares; 2 and 4% of the gap). From each method's conduction edge, 136 levels lay on average 0.53 eV higher in r²SCAN than in the RPA with G₀W₀'s edge, and 0.38 higher in HSE06 (20 and 14% of G₀W₀'s gap). DD-PBE0's and HISS's differed from the RPA's by 2 and 4% of it (root mean squares), though their gaps are 19 and 23% wider. None of those was a one-electron level, or that of a hydroxyl's own search. The following tests are of the same methods in amorphous In–Ga–Zn oxides, and not in this film. At 34 sites r²SCAN's search was repeated with twice the effort and another seed. Of their 60 forms, 49 kept their energy within 0.05 eV. Seven came out lower, by up to 0.4 eV (about 30% of r²SCAN's gap), and four higher, by up to 0.75. Forms in five compositions were relaxed again in cells eight times as large, in r²SCAN at the lower cutoff and with no new search. Some bare vacancies then gave their electrons to the band, and fell by 0.4 to 1.5 eV (30% of r²SCAN's gap or more), so the small cell can hold forms that a film wouldn't. They were all three neutral ones whose filled level lay within 0.3 eV of the conduction edge, three of 13 from there to 0.7, and seven of nine at +1 within 0.6, but none of 13 deeper forms. With electrons kept at the defect, 39 levels moved by 0.05 eV (root mean square; 4% of that gap), and 81 formation energies by 0.06, but 20 others, in which more than five atoms move over 0.5 Å, by 0.18 (15%). Those tests were made before starts that rearrange the film were added at −1. With about twice the starts, that form's energy then stayed within 0.05 eV at 11 of 16 sites, fell at two, by up to 0.7 eV (about half of r²SCAN's gap), and rose at three, by up to 0.5. In cells eight times as large, 20 forms with two electrons trapped beside one H were relaxed again too. Five of the nine whose filled level lay over r²SCAN's conduction edge or within 0.3 eV of it gave them to the band, but none of 11 deeper ones. With their electrons kept, their levels moved by 0.05 eV (root mean square; 3% of r²SCAN's gap).", "lab_check": "Nothing that this method gives for defects in this film has been checked against measurements. Against six measured amorphous oxides with Sn or Mg, HSE06's gaps were on average 31% too narrow, and HISS's and DD-PBE0's 12 and 15% off (root mean squares). What follows is of the same method in oxides of In, Ga and Zn alone. We found no measured thermodynamic level or formation energy of this defect in an amorphous film, so those and their trends with composition are unchecked. In crystalline ZnO, r²SCAN makes H on an O site a shallow donor, as is observed. Five of hydrogen's harmonic wavenumbers in crystalline ZnO and In₂O₃ were 5.3% from measured ones in r²SCAN (root mean square, with the stretches' anharmonicity taken out), which just misses our bar of 5%. This defect's two were 8% low and 5% high. HSE06's gap of amorphous InGaZnO₄ is 21% under measured ones, and DD-PBE0's and HISS's are 8 to 9% over.", "cell": {"atoms": "In50 Ti10 O95", "side_Å": 12.64, "film's_density_g/cm³": 6.37}, "site": "cell 1, site 86 (In4), an O that was chosen at random, apart from its cell's others", "that_O_in_the_perfect_film": {"its_metals_(and_how_many_O_each_has)": "In at 2.14 Å (5 O), In at 2.23 Å (6 O), In at 2.25 Å (6 O), In at 2.32 Å (6 O)", "Bader_charge_e": -1.27, "electron's_potential_energy_over_the_mean_at_O_eV": -0.04, "atoms_within_3.5_Å_xyz": "O 0.00 0.00 0.00; In -0.89 0.87 -1.74; In 1.93 0.61 0.94; In -1.08 0.37 1.94; In 0.72 -1.79 -1.28; O 2.10 -1.66 0.44; O -0.03 2.63 -0.78; O 0.92 -0.25 2.62; O -0.40 -3.01 0.12; O -1.11 -1.13 -2.61; In 0.69 -2.32 1.95; O 1.88 -0.26 -2.53; O -2.94 -1.13 -0.41; O -0.37 2.50 2.12; O -1.41 -1.85 2.40"}, "cell's_gap_eV": {"r²SCAN": 1.68, "HSE06": 2.63, "DD-PBE0": 3.25, "HISS": 3.52, "HSE06, relaxed": 2.71}, "calculated_static_permittivity_in_the_correction": 18.1, "charges": [{"charge": "+1", "starting_structures": "28", "hydrogen_is": "H on metal", "hydrogen": [{"nearest_O_Å": 2.412, "its_metals": "In at 1.76 Å (5 O), In at 2.07 Å (5 O)", "Bader_charge_e": -0.41}], "has_settled_at_another_O_site": {"its_metals_(and_how_many_O_each_has)": "Ti at 1.81 Å (6 O), In at 2.18 Å (5 O), In at 2.20 Å (6 O)", "Bader_charge_e": -1.2, "electron's_potential_energy_over_the_mean_at_O_eV": 0.4}, "from_the_chosen_site_Å": 2.68, "film's_change": {"furthest_move": "O by 2.44 Å", "move_over_0.5_Å": "7 O and 1 In", "bonds_broken": "7 In–O and 2 Ti–O", "bonds_made": "8 In–O"}, "atoms_within_3.5_Å_xyz": "H 0.00 0.00 0.00; In 1.37 -0.38 1.04; In -0.77 1.88 0.41; O -1.96 0.90 -1.09; O 2.45 0.97 -0.50; O -2.38 0.33 1.51; O 0.41 1.77 2.22; O 0.10 -1.52 2.46; O -0.58 -2.16 -1.84; In -1.21 -0.27 -2.74; In -2.94 -0.75 -0.26; O 0.17 2.96 -1.14; O 2.64 -1.86 0.27; O 0.56 0.79 -3.33", "H's_wavenumbers_cm⁻¹": [1678, 806, 640], "formation_energy_eV": {"r²SCAN": 2.77, "HSE06": 2.58, "DD-PBE0": 2.88, "HISS": 3.06, "HSE06, relaxed": 2.59}, "of_which_the_images'_correction_in_r²SCAN_eV": 0.08, "a_lower_form_one_hop_away": {"hop": "from H on metal to a hydroxyl", "barrier_in_r²SCAN_eV": 0.93, "formation_energy_eV": {"r²SCAN": 2.44, "HSE06": 2.23, "DD-PBE0": 2.53, "HISS": 2.96, "HSE06, relaxed": 2.12}}, "formation_energy_at_the_chosen_site,_before_it_settles_eV": {"r²SCAN": 3.24, "HSE06": 3.05, "DD-PBE0": 3.35, "HISS": 3.62}, "to_add_for_a_free_energy_eV": {"note": "Those two gases can't be in equilibrium together. In H₂, water sets a far lower potential for O, which wasn't calculated."}}, {"charge": "0", "starting_structures": "6, of which 5 gave electrons to the conduction band", "hydrogen_is": "H on metal", "hydrogen": [{"nearest_O_Å": 2.607, "its_metals": "In at 1.85 Å (5 O), In at 1.93 Å (5 O)", "Bader_charge_e": -0.47}], "trapped_electrons": {"of_the_highest_filled_level": "In with 4 O has 18% (and gains 0.32 e), In with 4 O has 17% (and gains 0.36 e)", "closest_of_those_metals": "In–In at 2.99 Å, against 5.26 in the perfect film"}, "from_the_chosen_site_Å": 0.88, "film's_change": {"furthest_move": "In by 2.31 Å", "move_over_0.5_Å": "6 In and 10 O", "bonds_broken": "11 In–O and 1 Ti–O", "bonds_made": "10 In–O and 1 Ti–O"}, "trapped_electrons'_Kohn–Sham_level_eV": {"r²SCAN": -0.38, "HSE06": -0.87, "DD-PBE0": -1.48, "HISS": -1.43}, "formation_energy_eV": {"r²SCAN": 7.34, "HSE06": 7.18, "DD-PBE0": 7.18, "HISS": 7.69}}, {"charge": "−1", "starting_structures": "76, of which 52 gave electrons to the conduction band, 4 trapped their charge elsewhere in the film and 1 went to another place or bonding", "hydrogen_is": "H on metal", "hydrogen": [{"nearest_O_Å": 2.479, "its_metals": "In at 1.86 Å (5 O), In at 1.90 Å (4 O)", "Bader_charge_e": -0.49}], "trapped_electrons": {"of_the_highest_filled_level": "In with 4 O has 25% (and gains 0.77 e), In with 4 O has 11% (and gains 0.33 e)", "closest_of_those_metals": "In–In at 2.81 Å, against 3.14 in the perfect film"}, "from_the_chosen_site_Å": 1.44, "film's_change": {"furthest_move": "O by 1.32 Å", "move_over_0.5_Å": "5 O and 3 In", "bonds_broken": "6 In–O", "bonds_made": "6 In–O"}, "atoms_within_3.5_Å_xyz": "H 0.00 0.00 0.00; In 0.24 1.37 1.24; In -1.11 -1.46 0.50; O -1.97 1.20 0.91; In 0.48 0.93 -2.30; O 1.45 2.03 -0.55; O 0.67 -2.50 -0.22; O -0.01 -1.45 2.26; O -2.39 -0.99 -1.04; O 2.13 0.34 1.92; In 1.96 -1.76 1.39; O -1.24 2.09 -1.83; In 2.13 -1.32 -1.93; In -2.95 1.11 -1.27; In 3.26 1.20 0.31", "H's_wavenumbers_cm⁻¹": [1519, 1081, 727], "trapped_electrons'_Kohn–Sham_level_eV": {"r²SCAN": -0.15, "HSE06": -0.67, "DD-PBE0": -1.27, "HISS": -1.12, "HSE06, relaxed": -0.8}, "formation_energy_eV": {"r²SCAN": 4.46, "HSE06": 3.95, "DD-PBE0": 3.67, "HISS": 3.9, "HSE06, relaxed": 3.87}, "of_which_the_images'_correction_in_r²SCAN_eV": 0.07, "to_add_for_a_free_energy_eV": {"note": "Those two gases can't be in equilibrium together. In H₂, water sets a far lower potential for O, which wasn't calculated."}}], "level_(+1/−1)_from_the_conduction_edge_eV": {"r²SCAN": 0.84, "HSE06": 0.68, "DD-PBE0": 0.4, "HISS": 0.42, "HSE06, relaxed": 0.64}, "that_level_with_the_lower_forms_one_hop_away_eV": {"r²SCAN": 1.01, "HSE06": 0.86, "DD-PBE0": 0.57, "HISS": 0.47, "HSE06, relaxed": 0.87}, "stable_charge_at_the_conduction_edge,_before_any_hop": {"r²SCAN": "+1", "HSE06": "+1", "DD-PBE0": "+1", "HISS": "+1", "HSE06, relaxed": "+1"}, "those_methods_agree_on_it": true, "notes": ["At charge +1, it settled outside the places or the bonding that were searched, and the values are for where it went.", "At charge 0, in relaxed HSE06, the electrons lie in the conduction band, so there is no value.", "At charge 0, in r²SCAN, the highest filled level lies over the conduction edge or within 0.6 eV of it, so in a larger cell the band may take its electrons.", "At charge 0, the program warns of unconfirmed_state in r²SCAN, HSE06 and DD-PBE0.", "At charge 0, the program warns of gap_may_close in relaxed HSE06.", "At charge 0, relaxing in HSE06 led to another structure, with a move of 1.0 Å, so that has no value.", "At charge 0, the form given is a separate and much higher structure, and not the lowest charge's form with one electron fewer, so no level is taken from it.", "At charge −1, in r²SCAN, the highest filled level lies over the conduction edge or within 0.3 eV of it, so in a larger cell the band may take its electrons."], "note_on_the_runs": "A run of rough relaxations has up to four, with the time of all and the steps of the longest.", "run_times": ["rough r²SCAN relaxations of a search, in our DFT code, 50 runs (155 atoms): 56 to 1,992 s each on 4 vCPUs (AMD EPYC, AMD EPYC 9755, Intel Xeon).", "relaxations with a learned potential, and not DFT, 2 runs (155 atoms): 8 s each on one shared H100.", "r²SCAN relaxation and single point, in our DFT code, 5 runs (155 atoms): 218 to 1,697 s each on 8 vCPUs (AMD EPYC, Intel Xeon).", "single points in HSE06, DD-PBE0, HISS, with the search for lower states, in our DFT code, 5 runs (155 atoms): 39 to 178 s each on one H100.", "HSE06 relaxation and single point, in our DFT code, 5 runs (155 atoms): 21 to 57 s each on one H100.", "r²SCAN force constants by finite differences, in our DFT code, 3 runs (155 atoms): 159 to 390 s each on 8 vCPUs (AMD EPYC, Intel Xeon).", "the molecule O₂ in each method, in our DFT code (2 atoms): 331 s on 8 vCPUs (AMD EPYC 9755).", "the molecule H₂ in each method, in our DFT code (2 atoms): 312 s on 8 vCPUs (Intel Xeon).", "single points in r²SCAN, HSE06, DD-PBE0, HISS, with the search for lower states, in our DFT code (155 atoms): 115 s on one H100.", "single points in HSE06, with the search for lower states, in our DFT code (155 atoms): 37 s on one H100."]}